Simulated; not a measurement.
{"formula": "YAgCr2O8", "space_group": "I-4m2", "property": "band gap under pressure", "method": {"name": "r²SCAN, from cells of slightly less and more volume with the shape and atoms relaxed, at 0 K", "program": "dft", "known_error": "In our tests of r²SCAN on nine mostly stiff crystals without moments, the gap's dE/d ln V was on average 1.0 eV from the measured one and its dE/dP 7 meV per GPa, though a soft crystal's error per GPa can be many times that."}, "notes": ["The remaining notes are on the crystal's structure and ground state.", "The gap in r²SCAN is typically 20 to 30% too narrow, by our tests."], "values": {"gap_slope_with_pressure_meV_per_GPa": -48.4, "gap_slope_with_log_volume_eV": 4.66, "least_direct_gap_slope_with_log_volume_eV": 4.66, "hydrostatic_bulk_modulus_GPa": 96.2}, "structure": {"cell": {"a": 7.142, "c": 6.282}, "sites": [["Ag", "2a", 0, 0, 0], ["Y", "2c", 0, 0.5, 0.25], ["Cr", "2b", 0, 0, 0.5], ["Cr", "2d", 0, 0.5, 0.75], ["O", "8i", 0.1884, 0, 0.6497], ["O", "8i", 0.322, 0, 0.0827]], "relaxed_in": "r²SCAN", "starting_structure": "a calculated one from the Alexandria database"}, "ground_state": {"method": "r²SCAN", "program": "dft", "energy_above_hull_meV_per_atom": 1, "band_gap_eV": 1.29, "magnetic_order": "none"}, "notes_on_the_results": {"notes": ["With 2% less and more volume (steps of 0.02 in ln V), and the shape and atoms relaxed, the pressure changes by +2.05 and −1.80 GPa, which is a bulk modulus of 96.2 GPa. Each 1% of volume changes a by 0.42% and c by 0.16%.", "The r²SCAN gap changes by −93 meV when squeezed and by +94 meV when stretched, so dE/d ln V is 4.66 eV and dE/dP is −48.4 meV per GPa.", "The gap stays direct, so the least direct gap has nearly the same slope."]}, "run_times": {"this_property": ["r²SCAN relaxation in a fixed cell, 5 runs (12 atoms, 256 k-points): from 9 s (1 step) to 20 s (4 steps) on 16 vCPUs (AMD EPYC), summing to 58 s.", "r²SCAN single point with band energies, 3 runs (12 atoms, 4×4×4 k-mesh, bands at 38 k-points): 13 to 14 s each on 4 vCPUs (AMD EPYC), summing to 40 s.", "Together these used 18 vCPU-minutes."]}}